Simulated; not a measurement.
{"formula": "ZnBr2", "space_group": "I4_1/acd", "property": "lattice thermal conductivity", "of": {"temperature_K": 300}, "method": {"name": "the phonons' Boltzmann equation with three-phonon, four-phonon and isotope scattering, and wave-like tunnelling between branches, on forces from r²SCAN+rVV10", "program": "The DFT code, phono3py 4.13 and FourPhonon 1.3, with our own scripts for the force constants", "known_error": "In our test of r²SCAN near 300 K on 44 crystals that are bonded in three dimensions, it lay typically 13% above single crystals' measured values and 50% above polycrystals', and one in ten was off by a factor of 2."}, "notes": ["The conductivity is a mean over directions, for the perfect lattice as it is at 0 K, whether or not that survives to this temperature.", "The force constants were fitted to the forces in 30 randomly displaced supercells, with Born charges found by perturbation theory with r²SCAN.", "The strongest bonds set the cubic forces' share, which says little of a loosely held atom.", "The carriers' medians are weighted by the heat that each mode carries, and that of the free path needn't be the product of the other two. These medians follow whichever modes still carry the heat, so more scattering can raise them.", "Branches are counted from the lowest at each wavevector.", "The phonons' mesh has 150 wavevectors, and a listed mode's share of the heat is that of all its equivalent wavevectors together. The modes nearest Γ also stand for the longer waves that the mesh misses, so their shares, and those of the lowest frequencies, depend on the mesh. The four-phonon rates are sampled at random, so the lifetime and share of a mode that is scattered mostly that way can be far off.", "Tunnelling between branches is in the conductivity, and is left out of the shares of the heat and of the medians.", "An element's sites are numbered in the order in which the structure lists them.", "Wavevectors q are in the reciprocal axes of the conventional cell.", "The remaining notes are on the crystal's structure and ground state.", "The gap of a halide in r²SCAN+rVV10 is typically 25 to 35% too narrow, by our tests."], "values": {"conductivity_W_per_m_K": 0.51, "conductivity_by_axis_W_per_m_K": {"a": 0.46, "b": 0.46, "c": 0.61}, "isotopically_pure_conductivity_W_per_m_K": 0.51, "conductivity_in_100_nm_grains_W_per_m_K": 0.45, "conductivity_by_axis_within_one_100_nm_grain_W_per_m_K": {"a": 0.41, "b": 0.41, "c": 0.53}, "frequency_below_which_heat_is_carried_in_100_nm_grains_cm-1": {"50%": 23, "90%": 56}, "percent_of_heat_by_the_lowest_three_branches_in_100_nm_grains": 61, "lattice_thermal_diffusivity_mm2_per_s": 0.37, "isochoric_heat_capacity_MJ_per_m3_K": 1.39, "heat_carriers": {"median_free_path_nm": 14, "median_speed_km_per_s": 1.3, "median_lifetime_ps": 9.7, "percent_of_heat_capacity_that_carries_half_the_heat": 0.71}, "frequency_below_which_heat_is_carried_cm-1": {"50%": 20, "90%": 53}, "percent_of_heat_by_frequency_cm-1": {"0 to 10": 10, "10 to 20": 40, "20 to 30": 26, "30 to 40": 9, "40 to 50": 4, "50 to 60": 5, "60 to 70": 2, "over 70": 5}, "percent_of_heat_by_branch": {"1": 24, "2": 22, "3": 21, "4": 4, "5": 4, "6": 2, "7 to 144": 22}, "modes_that_carry_the_most_heat": [{"branch": 3, "at": "q = (1/5, 0, 1/3)", "equivalent_wavevectors": 8, "frequency_cm-1": 20, "speed_km_per_s": 2.4, "lifetime_ps": 10.0, "percent_of_heat": 4.0}, {"branch": 3, "at": "q = (1/5, 0, 0)", "equivalent_wavevectors": 4, "frequency_cm-1": 12, "speed_km_per_s": 2.0, "lifetime_ps": 21, "percent_of_heat": 3.9}, {"branch": 3, "at": "q = (0, 0, 1/3)", "equivalent_wavevectors": 2, "frequency_cm-1": 12, "speed_km_per_s": 2.4, "lifetime_ps": 34, "percent_of_heat": 3.4}, {"branch": 2, "at": "q = (1/5, 0, 0)", "equivalent_wavevectors": 4, "frequency_cm-1": 11, "speed_km_per_s": 1.8, "lifetime_ps": 24, "percent_of_heat": 3.4}, {"branch": 1, "at": "q = (1/5, 0, 2/3)", "equivalent_wavevectors": 8, "frequency_cm-1": 15, "speed_km_per_s": 1.7, "lifetime_ps": 20, "percent_of_heat": 3.3}, {"branch": 1, "at": "q = (1/5, 0, 1/3)", "equivalent_wavevectors": 8, "frequency_cm-1": 8, "speed_km_per_s": 1.0, "lifetime_ps": 37, "percent_of_heat": 2.9}, {"branch": 2, "at": "q = (1/5, 0, 1/3)", "equivalent_wavevectors": 8, "frequency_cm-1": 13, "speed_km_per_s": 1.6, "lifetime_ps": 15, "percent_of_heat": 2.9}, {"branch": 1, "at": "q = (1/5, 1/5, 1/3)", "equivalent_wavevectors": 8, "frequency_cm-1": 12, "speed_km_per_s": 1.5, "lifetime_ps": 18, "percent_of_heat": 2.5}], "heat_capacity_weighted_anharmonic_linewidth_percent_of_frequency": 2.5, "that_linewidth_without_four_phonon_scattering_percent": 1.3, "cubic_forces_at_classical_thermal_displacements_percent_of_harmonic": 23, "four_phonon_percent_of_heat_carrying_phonons_scattering": 15, "tunnelling_percent_of_conductivity": 31}, "structure": {"origin_choice": 2, "cell": {"a": 11.204, "c": 21.837}, "sites": [["Zn", "32g", 0.1159, 0.1244, 0.3128], ["Br", "16d", 0, 0.25, 0.0042], ["Br", "16e", 0.2429, 0, 0.25], ["Br", "32g", 0.0082, -0.0015, 0.8755]], "relaxed_in": "r²SCAN+rVV10", "starting_structure": "a measured one from the Crystallography Open Database"}, "ground_state": {"method": "r²SCAN+rVV10", "program": "dft", "energy_above_hull_meV_per_atom": 0, "magnetic_order": "none"}, "notes_on_the_results": {"notes": ["The conductivity would be 18% higher without four-phonon scattering, and 2% higher in the relaxation-time approximation.", "Our own correction for the longest sound waves, which phono3py's mesh samples poorly, gives 10% of the conductivity.", "The grains' walls are taken to scatter every phonon. The conductivity in grains includes 0.16 W/(m K) of tunnelling, which was calculated again with the walls' scattering added to the modes' widths. The values by axis within one grain include tunnelling.", "Tunnelling isn't calculated again for the mean values without four-phonon scattering and with one isotope of each element, but is held at 0.16 W/(m K).", "By the fitted force constants, the lowest optical mode at Γ is 32 cm⁻¹, with 68% of its kinetic energy on Br (31% on Br3 and 20% on Br1) and 32% on Zn; and the lowest mode of the waves that double the cell, at q = (1/2, 0, 1/2), is 20 cm⁻¹, with 70% of its kinetic energy on Br (36% on Br3 and 18% on Br2) and 30% on Zn. Under 40 cm⁻¹ the fit can be off by tens of cm⁻¹, and can hide a weak instability. A mode can be low because its atoms are heavy, so these shares needn't show which atom is held most loosely.", "A separate calculation of its harmonic spectrum, by frozen waves, found no imaginary mode at its own wavevectors."]}, "run_times": {"this_property": ["Drawing of randomly displaced supercells: 2 s on 4 vCPUs (AMD EPYC).", "r²SCAN+rVV10 single point, 34 runs: from 15 s (144 atoms, 1 k-point) to 67 s (240 atoms, 2 k-points) on 16 vCPUs, summing to 18 min.", "r²SCAN DFPT permittivity and Born charges with their ground state (48 atoms, 2×2×2 k-mesh, further k-points of its own for the field's response): 49 s on 16 vCPUs (AMD EPYC).", "phono3py and FourPhonon, phonon Boltzmann transport with three-phonon scattering and randomly sampled four-phonon processes, after a fit of force constants to given forces (48 atoms, 150 three-phonon q-points): 11 min on 16 vCPUs (AMD EPYC).", "Together these used 7.8 vCPU-hours."]}}